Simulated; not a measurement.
{"formula": "Sr2Pt2Zn", "space_group": "Immm", "property": "Bader charges", "method": {"name": "r²SCAN, with Bader's analysis of the density", "program": "our DFT code", "known_error": "In our tests on over 100 crystals, our DFT code's and VASP's mean charges of an element differed by 0.01 e in the median, and by about 0.3 e at most, in perchlorates, where our DFT code's match a calculation with all the electrons."}, "notes": ["A Bader charge is not an oxidation state: in a salt it's usually smaller, and in an alloy it also counts how the atoms share the space.", "Our own script averages the atoms' charges, and gives any maximum of the density on a bond between two like atoms of a non-metal or metalloid to those atoms.", "Electrons between the atoms, as in an electride, count as an atom's unless the density has a maximum there.", "The values leave out spin–orbit coupling."], "structure": {"cell": {"a": 4.355, "b": 5.769, "c": 9.314}, "sites": [["Sr", "4i", 0, 0, 0.3053], ["Pt", "4g", 0, 0.2511, 0], ["Zn", "2b", 0, 0.5, 0.5]], "relaxed_in": "r²SCAN", "starting_structure": "a calculated one from the Alexandria database"}, "values": {"mean_charges_e": {"Sr": 1.33, "Pt": -1.35, "Zn": 0.05}, "mean_basin_volumes_Å3": {"Sr": 19.3, "Pt": 29.5, "Zn": 19.4}}, "ground_state": {"method": "r²SCAN", "program": "our DFT code", "energy_above_hull_meV_per_atom": 0, "magnetic_order": "none"}, "run_times": {"this_property": ["Our DFT code, r²SCAN single point with Bader charges (5 atoms, 784 k-points): 18 s on 4 vCPUs (AMD EPYC)."]}}